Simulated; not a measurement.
{"formula": "KTl2USe4", "space_group": "P2/m", "property": "effective masses", "method": {"name": "r²SCAN+rVV10 without spin–orbit coupling or phonons, as the bare bands' conductivity masses, averaged over each edge's carriers at 300 K", "program": "The DFT code and BoltzTraP2 26.3.1"}, "notes": ["A carrier's mass is the harmonic mean over directions.", "The distance to the next band is the least at one k-point, among the states within 0.1 eV of the edge.", "The moments are held in their order, which a real crystal may have lost at 300 K. Another order, even of nearly the same energy, can halve or double a heavy mass.", "In reality an actinide's 5f bands are much changed by spin–orbit coupling and by correlation, which are left out, so the figures for any edge that is made of them are only a rough guide.", "The remaining notes are on the crystal's structure and ground state.", "A partly filled 5f shell has several states in r²SCAN, and a calculation can end in one that is up to 0.1 eV per atom above the lowest, with another gap and another ranking of the magnetic orders.", "The ground state's moments on uranium are the spins alone, without the orbital moments that spin–orbit coupling brings. The real moments on uranium, and their order, may be quite different, or they may vanish.", "r²SCAN puts the filled 5f levels of uranium too high and the empty ones too low, so the real gap may be much wider than r²SCAN's.", "The ground state's two gaps alone don't show whether spin–orbit coupling has inverted the bands.", "With spin–orbit coupling a gap in r²SCAN+rVV10 is usually too narrow, unless the bands are inverted, so it needn't be nearer the real one than the gap without.", "r²SCAN+rVV10 can choose the wrong magnetic order, or give one to a crystal that really has none."], "caution": "Some of these results are doubtful; see the notes after them.", "structure": {"cell": {"a": 7.682, "b": 4.265, "c": 7.85, "beta": 107.77}, "sites": [["K", "1a", 0, 0, 0], ["Tl", "1f", 0, 0.5, 0.5], ["Tl", "1g", 0.5, 0, 0.5], ["U", "1e", 0.5, 0.5, 0], ["Se", "2m", 0.2942, 0, 0.7914], ["Se", "2n", 0.2903, 0.5, 0.2163]], "relaxed_in": "r²SCAN+rVV10", "starting_structure": "a calculated one from the Alexandria database"}, "values": {"electron_mass_mₑ": 7.9, "electron_masses_by_direction_mₑ": {"along b": 3.1, "at 3° from the normal to the ab plane": 27, "at 3° from a": 41}, "electron_density_of_states_mass_mₑ": 10, "effective_density_of_conduction_states_at_300_K_per_cm3": 8.1e+20, "distance_to_the_next_conduction_band_of_its_spin_eV": 0.0, "hole_mass_mₑ": 1.2, "hole_masses_by_direction_mₑ": {"at 7° from the normal to the ab plane": 0.63, "along b": 1.4, "at 7° from a": 6.5}, "hole_density_of_states_mass_mₑ": 1.8, "effective_density_of_valence_states_at_300_K_per_cm3": 5.8e+19, "distance_to_the_next_valence_band_of_its_spin_eV": 0.07}, "ground_state": {"method": "r²SCAN+rVV10", "program": "dft", "energy_above_hull_meV_per_atom": 45, "magnetic_order": "antiferromagnetic"}, "notes_on_the_results": {"notes": ["The gap of these bands, 0.46 eV, is well under HSE06's, 1.12, so their edges may be other states than the real ones, or have other shapes.", "The magnetic cell is twice as large as the crystal's primitive cell. That folds the bands, so the next band can be the same one, brought from another wavevector."], "on_the_method": {"known_error": "We have no test on magnets or on bands as narrow as its electrons', whose masses depend strongly on the functional, and whose real carriers often hop as small polarons."}}, "run_times": {"this_property": ["r²SCAN+rVV10 single point with band energies, 6 runs (16 atoms, 192 k-points, spin-polarised): from 80 s (bands at 1 k-point) to 2.7 min (bands at 320 k-points) on 16 vCPUs, summing to 12 min.", "BoltzTraP2, band interpolation and Boltzmann transport (16 atoms, 8 bands, 527 irreducible k-points): 4 s on 4 vCPUs (AMD EPYC).", "Together these used 3.1 vCPU-hours."]}}